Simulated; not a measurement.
{"fragment": "O", "formula": "O", "covered_by": "C*, 10 in the cell, or 8.9 a nm²", "face": "Mo(110)", "about": "Part of a network of reactions for the thermal atomic layer deposition of Mo on itself. The slab was cut from the crystal at rev-vdW-DF2's lattice (a = 3.149 Å), and is 6.7 Å thick, with its lowest 50% of atoms held. In rev-vdW-DF2's tests of this slab with Cl, CO and an adatom, a finer k-mesh than the energies' moved an energy of adsorption by up to 0.03 eV (1.5%), a wider cell (where the site was the same) by 0.02 eV (0.8%), and more held layers by 0.02 eV (0.9%), where the percentages are of those energies' mean size. ", "method": "Plane-wave PAW DFT in our DFT code. rev-vdW-DF2 made the structures and vibrations, from starts that learned potentials proposed, and r²SCAN+rVV10, optB88-vdW and RPBE are single points on those structures. optB88-vdW is close kin to rev-vdW-DF2, so their agreement shows little. RPBE has no dispersion, so it binds large fragments too weakly, to the slab and to each other. A star marks what is adsorbed. Energies are electronic, with no zero-point energy unless they say so. PET-MAD ran with D3 dispersion. The slab is Mo64, with its lowest 32 atoms held, in a cell of 1.12 nm² by 22.5 Å, with a dipole correction. Its k-mesh is 2×2 shifted for structures and 3×3 for energies, which are extrapolated from a Gaussian smearing of 0.2 eV. Each energy had a search for lower electronic states. rev-vdW-DF2's also tested for a magnet, and the other methods have spin only where it found one. In a bond or a structure the slab's atoms are marked (s) and the layer's (l), and z is from the slab's highest atom under the layer alone. Atoms count as bonded within 1.22 times the sum of their covalent radii plus 0.1 Å, and hollows of different stacking aren't told apart. Wavenumbers are with the slab held still, so by the reduced mass the stretch of a bond to one of its atoms is too low, by up to about half where that atom is much the lighter. The layer is held still too, so the stretch of a heavy atom's bond to one of its light atoms can be several times too low. The layer's copies are spectators, and whatever the equation names is added to them. Every structure has that same count, which stay whole on the slab but are arranged anew, and its energy is taken against the layer alone, as its own search arranged it, which needn't be the lowest way. What is added can squeeze the spectators into the rest of a small cell, which can cost more than on a wide face at this coverage. Only a metal atom that is added, bare or in a complex, may bond to spectators, and not if one of its ligands is their like. Any other bond to one counts as another species, and so as another step. Whether such a layer would form, or last at a process's temperature, isn't tested here.", "the_layer_alone_in_rev-vdW-DF2": {"copies_by_their_bonds": {"C to 3 Mo": 3, "C to 5 Mo": 3, "C to 6 Mo": 2, "C to 4 Mo": 2}, "copies_under_a_slab_atom": 4, "it_rebuilds_the_face": "It moves atoms of the slab by up to about 1.5 Å."}, "known_errors": ["Against 9 binding energies of H, O and small molecules on Ru, Rh and Ir, derived from measurements, the mean absolute error was 0.33 eV (29% of the mean size) in rev-vdW-DF2, 0.49 (43%) in r²SCAN+rVV10, 0.33 (29%) in optB88-vdW and 0.29 (25%) in RPBE. In rev-vdW-DF2, all of them were too strong. RPBE's error is mostly that of NH₃ and two alkanes, which it binds too weakly or not at all. In rev-vdW-DF2, 7 differences between them of over 0.2 eV (0.61 on average) were 25% off, and 100% had the right sign. So rev-vdW-DF2 missed our pass mark (0.2 eV and 25%, with differences under 50% off and 85% right in sign). Trends between faces are barely tested. No measured case had a halogen, a precursor or a large ligand, or was on Mo or a compound.", "That check is of clean faces. Among spectators only two values were checked, water's binding among O on Ru and CO's barrier to burning among O on Rh (with 0.44 of a layer, against the measured 0.5), and the mean absolute error was 0.18 eV (20% of the mean size) in rev-vdW-DF2, 0.33 (37%) in r²SCAN+rVV10, 0.18 (21%) in optB88-vdW and 0.27 (30%) in RPBE. These are too few for a pass.", "A lower arrangement may exist. A fragment that is no step's reactant has seldom had such a start.", "Of 161 random states and tops on covered faces, a search twice as long from another seed found one lower by over 0.1 eV for 29 (18%), by 1.12 eV at most, and only a higher one for 25. It found one for 1 of the 2 that had none.", "In 14 random cases with no spin in the narrower cells, VASP's r²SCAN+rVV10 gave the saddles' heights over their two ends within 0.008 eV of this program's on average (1.0% of their mean size), and 0.04 eV at worst."], "search": "The learned potential PET-MAD relaxed 56 starts, and then 32 changes to the lowest. Some were set aside, as two spectators came within bonding distance (2 starts); one of the slab's atoms left its site (1 start). Another learned potential relaxed the lowest again. DFT relaxed 3 of the proposed structures.", "reaction": "H2O(g) → O* + H2(g)", "its_energy_eV": {"covered": {"rev-vdW-DF2": -2.13, "r²SCAN+rVV10": -2.21, "optB88-vdW": -2.23, "RPBE": -1.69, "range": "0.54 eV, 26% of their mean size (0.10 eV without RPBE)", "signs": "agree"}, "clean": {"rev-vdW-DF2": -1.82, "r²SCAN+rVV10": -1.92, "optB88-vdW": -1.91, "RPBE": -1.41}}, "rise_from_the_clean_face_eV": {"rev-vdW-DF2": -0.31, "r²SCAN+rVV10": -0.29, "optB88-vdW": -0.32, "RPBE": -0.29, "range": "0.03 eV, 10% of their mean size (0.03 eV without RPBE)", "signs": "agree"}, "in_rev-vdW-DF2": {"bonded": "O to 3 Mo", "bonded_on_the_clean_face": "O to 3 Mo", "bonds_to_the_slab_Å": {"O1–Mo(s)": [1.97, 2.08, 2.08]}, "bader_charge_e": -1.08, "work_function_eV": {"the_layer_alone": 5.08, "with_it": 5.12}, "wavenumbers_cm-1": "316 427 505", "to_the_nearest_spectators_Å": ["O1–C(l) 2.89", "O1–C(l) 3.28", "O1–C(l) 3.38"], "structure_Å": "O1 0.00 0.00 0.31; Mo(s) -1.13 0.68 -1.31; Mo(s) -0.09 -1.96 -0.38; Mo(s) 1.48 0.97 -0.56; C(l) -0.88 -1.31 -2.11; C(l) -1.72 -2.78 0.15; C(l) 3.10 1.36 0.46"}, "notes_on_the_results": {"doubts": ["O*, with the layer, moves an atom of the slab by about 1.5 Å, so it doesn't simply lie on the face as that was cut."]}, "run_times": ["a search for a fragment's layers with the learned potential PET-MAD (82 atoms): 2,179 s on 16 vCPUs (AMD EPYC).", "anneals by molecular dynamics, and relaxations with a learned potential, and not DFT (74 atoms): 106 s on one shared H100.", "relaxations with a learned potential, and not DFT, 2 runs (74 to 75 atoms): 1 to 2 s each on one shared H100.", "rev-vdW-DF2 relaxation of a slab in our DFT code, 7 runs (74 to 75 atoms): 49 to 159 s each on 16 vCPUs (AMD EPYC, Intel Xeon).", "rev-vdW-DF2 single point on a slab in our DFT code, with a search for lower electronic states, 3 runs (74 to 75 atoms): 37 to 441 s each on 16 vCPUs (AMD EPYC).", "a search for a fragment's poses with the learned potential PET-MAD (65 atoms): 39 s on 16 vCPUs (AMD EPYC).", "a search for a fragment's poses among spectators with the learned potential PET-MAD (75 atoms): 423 s on 16 vCPUs (AMD EPYC).", "r²SCAN+rVV10 single point on a slab in our DFT code, with a search for lower electronic states, 2 runs (74 to 75 atoms): 177 to 277 s each on 16 vCPUs (AMD EPYC).", "optB88-vdW single point on a slab in our DFT code, with a search for lower electronic states, 2 runs (74 to 75 atoms): 43 to 99 s each on 16 vCPUs (AMD EPYC, Intel Xeon).", "RPBE single point on a slab in our DFT code, with a search for lower electronic states, 2 runs (74 to 75 atoms): 40 s each on 16 vCPUs (AMD EPYC).", "rev-vdW-DF2 force constants of an adsorbate by finite differences in our DFT code (75 atoms): 255 s on 16 vCPUs (Intel Xeon)."]}